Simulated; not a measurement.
{"formula": "ZrMo2", "space_group": "Fd-3m", "property": "the elastic constants, and the bulk, shear and Young's moduli", "method": {"name": "small strains, starting from the crystal as relaxed in BEEF-vdW", "program": "VASP 6.6.1", "run_in": "BEEF-vdW", "as_run": ["VASP strained the relaxed crystal, in BEEF-vdW."], "in_general": "The cell is strained slightly along each independent direction, its atoms are relaxed, and the elastic constants are read from the stresses, in the ground state's own method and magnetic order. The moduli are Hill's means for a dense polycrystal at 0 K. They say how a perfect crystal gives at first, and nothing of when it yields or breaks. Our DFT code, VASP or ABINIT gives the forces and stresses, and our own scripts fit the constants to them. Outside our DFT code they also relax the atoms, and they correct VASP's stress for its cutoff."}, "notes": ["VASP strained the relaxed crystal, in BEEF-vdW."], "structure": {"origin_choice": 2, "cell": {"a": 7.62}, "sites": [["Zr", "8a", 0.125, 0.125, 0.125], ["Mo", "16d", 0.5, 0.5, 0.5]], "relaxed_in": "BEEF-vdW", "starting_structure": "a measured one from the Crystallography Open Database"}, "values": {"bulk_modulus_in_GPa": 187, "shear_modulus_in_GPa": 58, "Young's_modulus_in_GPa": 159}, "notes_on_the_results": {"notes": ["Elastic constants in GPa (atoms relaxed under strains of about 2%): C₁₁ = 255, C₁₂ = 154, C₄₄ = 64.6.", "A polycrystal, by Hill's mean: bulk modulus 187 GPa, shear modulus 58.5 GPa, Young's modulus 159 GPa, Poisson's ratio 0.36."]}, "run_times": {"this_calculation": ["The learned potential PET-OMat, finite-difference Hessian to precondition DFT's relaxation, 2 runs (6 atoms): 8 s each on 4 vCPUs (AMD EPYC).", "VASP, BEEF-vdW relaxation in a fixed cell for the elastic constants, 2 runs (6 atoms, 13×13×13 k-mesh, 2 steps): 9.1 to 9.8 min each on 16 vCPUs (AMD EPYC).", "Together these used 5.1 vCPU-hours."]}}